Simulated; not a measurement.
{"material": "Y(0001) on B-ended ScB₂(0001) (aluminium diboride structure)", "family": "metal films on borides", "design": {"metal": "Y(0001)", "substrate": "ScB2(0001):B"}, "interface": "Y(0001) on B-ended ScB₂(0001) (aluminium diboride structure)", "metal_structure": "hcp", "model": "A clean film on a clean face, at 0 K. It is strained to a common cell with at least six of its atoms to a layer, and never to a smaller one or a multiple of that, even where the two lattices match, so it usually meets the face at many different sites. The work of adhesion is the work to part them, or twice the metal's surface energy if that is less. The contact angle follows from it by the Young–Dupré equation.", "method": "r²SCAN+rVV10 with PAW at 450 eV, in the DFT code. The learned potential PET-MAD searched for the face's reconstruction and the film's placing, and DFT relaxed the lowest that it found, with the ceramic's lower half held and the film's outer layers rigid. There is no dipole correction. Each material's crystal and surface energy, and an insulator's band edges, were calculated once beforehand, and aren't among this design's timed runs.", "check_against_measurements": {"summary": "The work of adhesion was compared with published wetting, mostly read at second hand (Samsonov 1973, Passerone 2006 and 2007, and others). Nearly all is of liquid drops, whose works were divided by 0.78, the median ratio of the liquids' measured tensions to the calculated surface energies. On 18 pairs, changes were 1.21 J/m² off, against 1.36 for predicting none. All 18 were calculated to wet fully, though 13 were measured at over 90°, perhaps on oxidised faces. Each value is then twice the metal's surface energy, whatever the substrate. With one disputed pair, Cu on TiB₂, the method is no better than predicting no change. The height is unchecked. Those pairs are all on TiB₂, ZrB₂ and HfB₂, so the other borides are unchecked, as are films of Sb, Bi and compounds.", "properties": {"work of adhesion": {"bar": "missed, with an error in a change of 1.21 J/m² where at most 0.45 was allowed, and 55% of signs right where 80% were needed", "least_change_taken_as_resolved": "1.3 J/m²"}}}, "known_limit": "The work to part is the strained film's, while the metal's surface energy is the unstrained one. The contact angle, the cap on the work of adhesion and any interface energy therefore mix the two, and may be biased where the strain changes the film's area by over 5%, as it does in this cell. The size of that bias wasn't calculated.", "warnings": ["This face's ending names its highest atoms, or an ionic crystal's highest cation, which needn't make up its whole outer plane."], "caution": "Some of these results are doubtful; see the notes after them.", "work_of_adhesion_J_per_m2": 2.42, "work_to_part_J_per_m2": 5.23, "work_to_part_before_sides_relax_J_per_m2": 6.15, "work_to_part_by_PET_MAD_J_per_m2": 4.83, "given_back_as_sides_relax_J_per_m2": {"film": 0.72, "ceramic": 0.21}, "contact_angle_degrees": 0, "metal_surface_energy_J_per_m2": 1.21, "ceramic_surface_energy_mean_of_both_faces_J_per_m2": 3.67, "first_layer_above_highest_ceramic_atom_angstrom": 1.86, "first_layer_to_nearest_ceramic_atom": {"Y–B": {"least_angstrom": 2.34, "mean_angstrom": 2.57, "film_atoms": 7, "film_atoms_near_the_least": 7, "near_means_within_angstrom": 0.35}, "Y–Sc": {"least_angstrom": 3.67, "mean_angstrom": 3.75, "film_atoms": 7, "film_atoms_near_the_least": 6, "near_means_within_angstrom": 0.35}}, "in_the_top_angstrom_of_a_cell_of_the_bare_face": "2 B", "area_angstrom2": 76.8, "film_principal_strains": [-0.0291, -0.0291], "angle_as_laid_between_film_shortest_in_plane_bond_and_face_shortest_repeat_degrees": 19.1, "k_mesh": [3, 3, 1], "crystals": ["ScB₂ is indexed in P6/mmm, with a = 3.139 Å, c = 3.518 Å, as DFT relaxed it. It started from the Crystallography Open Database's entry 1510831, which PET-MAD relaxed first."], "structure_relaxed_by_PET_MAD": {"cell_angstrom": [[9.418, 0.0, 0.0], [4.709, 8.156, 0.0], [0.0, 0.0, 30.728]], "elements": ["B", "B", "B", "B", "B", "B", "B", "B", "B", "B", "B", "B", "B", "B", "B", "B", "B", "B", "Sc", "Sc", "Sc", "Sc", "Sc", "Sc", "Sc", "Sc", "Sc", "B", "B", "B", "B", "B", "B", "B", "B", "B", "B", "B", "B", "B", "B", "B", "B", "B", "B", "Sc", "Sc", "Sc", "Sc", "Sc", "Sc", "Sc", "Sc", "Sc", "B", "B", "B", "B", "B", "B", "B", "B", "B", "B", "B", "B", "B", "B", "B", "B", "B", "B", "Sc", "Sc", "Sc", "Sc", "Sc", "Sc", "Sc", "Sc", "Sc", "Y", "Y", "Y", "Y", "Y", "Y", "Y", "Y", "Y", "Y", "Y", "Y", "Y", "Y", "Y", "Y", "Y", "Y", "Y", "Y", "Y", "Y", "Y", "Y", "Y", "Y", "Y", "Y"], "positions_angstrom": [[4.764, 6.36, 14.296], [1.561, 0.853, 14.299], [3.18, 3.662, 14.425], [7.806, 6.381, 14.296], [4.701, 0.938, 14.278], [6.31, 3.618, 14.274], [10.936, 6.358, 14.421], [7.828, 0.884, 14.277], [9.433, 3.57, 14.424], [6.279, 7.252, 14.041], [3.155, 1.78, 14.327], [4.748, 4.576, 14.3], [9.363, 7.262, 14.299], [6.281, 1.812, 14.392], [7.807, 4.537, 14.319], [12.574, 7.282, 14.326], [9.437, 1.759, 14.299], [10.989, 4.532, 14.424], [9.394, 0.008, 12.519], [10.988, 2.724, 12.592], [12.556, 5.436, 12.593], [3.157, 0.022, 12.519], [4.71, 2.722, 12.575], [6.287, 5.412, 12.519], [6.276, 0.001, 12.572], [7.85, 2.718, 12.574], [9.424, 5.439, 12.592], [4.706, 6.338, 10.758], [1.571, 0.91, 10.757], [3.139, 3.625, 10.774], [7.856, 6.339, 10.757], [4.715, 0.908, 10.761], [6.282, 3.616, 10.761], [10.989, 6.338, 10.774], [7.844, 0.906, 10.761], [9.424, 3.624, 10.774], [6.28, 7.249, 10.752], [3.138, 1.82, 10.765], [4.704, 4.528, 10.769], [9.423, 7.245, 10.769], [6.279, 1.811, 10.767], [7.858, 4.527, 10.764], [12.552, 7.243, 10.766], [9.421, 1.817, 10.768], [10.989, 4.53, 10.784], [0.0, 0.0, 9.002], [1.57, 2.719, 9.002], [3.139, 5.438, 9.002], [3.139, 0.0, 9.002], [4.709, 2.719, 9.002], [6.279, 5.438, 9.002], [6.279, 0.0, 9.002], [7.849, 2.719, 9.002], [9.418, 5.438, 9.002], [4.709, 6.344, 7.219], [1.57, 0.907, 7.219], [3.14, 3.625, 7.219], [7.849, 6.344, 7.219], [4.709, 0.907, 7.219], [6.279, 3.625, 7.219], [10.988, 6.344, 7.219], [7.849, 0.907, 7.219], [9.419, 3.625, 7.219], [6.278, 7.25, 7.218], [3.139, 1.812, 7.218], [4.708, 4.531, 7.218], [9.418, 7.25, 7.218], [6.278, 1.812, 7.218], [7.848, 4.531, 7.218], [12.557, 7.25, 7.218], [9.418, 1.812, 7.218], [10.987, 4.531, 7.218], [4.709, 8.156, 5.5], [1.57, 2.718, 5.5], [3.139, 5.437, 5.5], [7.849, 8.156, 5.5], [4.709, 2.718, 5.5], [6.279, 5.437, 5.5], [10.988, 8.156, 5.5], [7.849, 2.718, 5.5], [9.418, 5.437, 5.5], [12.587, 5.679, 16.277], [15.709, 7.249, 16.353], [15.892, 10.736, 16.288], [19.84, 8.212, 16.352], [19.174, 11.334, 16.347], [22.211, 10.353, 16.357], [18.606, 5.341, 16.268], [17.692, 12.237, 19.546], [16.322, 5.228, 19.344], [17.114, 8.744, 19.357], [19.78, 6.408, 19.529], [20.409, 9.929, 19.58], [13.674, 7.673, 19.358], [23.766, 11.133, 19.561], [12.337, 6.05, 22.386], [15.7, 7.216, 22.386], [16.373, 10.711, 22.386], [19.064, 8.381, 22.386], [19.737, 11.876, 22.386], [22.428, 9.546, 22.386], [18.392, 4.885, 22.386], [17.719, 12.265, 25.228], [16.373, 5.274, 25.228], [17.046, 8.769, 25.228], [19.737, 6.439, 25.228], [20.41, 9.934, 25.228], [13.682, 7.604, 25.228], [23.773, 11.1, 25.228]]}, "structure_relaxed_by_DFT": {"cell_angstrom": [[9.418, 0.0, 0.0], [4.709, 8.156, 0.0], [0.0, 0.0, 30.728]], "elements": ["B", "B", "B", "B", "B", "B", "B", "B", "B", "B", "B", "B", "B", "B", "B", "B", "B", "B", "Sc", "Sc", "Sc", "Sc", "Sc", "Sc", "Sc", "Sc", "Sc", "B", "B", "B", "B", "B", "B", "B", "B", "B", "B", "B", "B", "B", "B", "B", "B", "B", "B", "Sc", "Sc", "Sc", "Sc", "Sc", "Sc", "Sc", "Sc", "Sc", "B", "B", "B", "B", "B", "B", "B", "B", "B", "B", "B", "B", "B", "B", "B", "B", "B", "B", "Sc", "Sc", "Sc", "Sc", "Sc", "Sc", "Sc", "Sc", "Sc", "Y", "Y", "Y", "Y", "Y", "Y", "Y", "Y", "Y", "Y", "Y", "Y", "Y", "Y", "Y", "Y", "Y", "Y", "Y", "Y", "Y", "Y", "Y", "Y", "Y", "Y", "Y", "Y"], "positions_angstrom": [[4.732, 6.356, 14.209], [1.569, 0.879, 14.209], [3.144, 3.63, 14.345], [7.827, 6.357, 14.209], [4.701, 0.903, 14.262], [6.28, 3.634, 14.261], [10.98, 6.345, 14.346], [7.855, 0.9, 14.262], [9.421, 3.617, 14.346], [6.279, 7.25, 13.995], [3.141, 1.779, 14.277], [4.739, 4.551, 14.275], [9.386, 7.265, 14.274], [6.279, 1.812, 14.294], [7.819, 4.545, 14.278], [12.585, 7.268, 14.278], [9.421, 1.776, 14.275], [10.988, 4.531, 14.372], [9.403, 0.007, 12.499], [10.988, 2.725, 12.548], [12.551, 5.434, 12.548], [3.153, 0.009, 12.498], [4.707, 2.72, 12.538], [6.28, 5.421, 12.498], [6.279, -0.003, 12.538], [7.851, 2.72, 12.538], [9.424, 5.433, 12.548], [4.705, 6.341, 10.748], [1.57, 0.911, 10.748], [3.137, 3.627, 10.761], [7.853, 6.341, 10.748], [4.713, 0.908, 10.757], [6.279, 3.621, 10.757], [10.988, 6.341, 10.761], [7.845, 0.908, 10.757], [9.421, 3.626, 10.761], [6.279, 7.25, 10.745], [3.14, 1.818, 10.757], [4.705, 4.528, 10.756], [9.423, 7.248, 10.756], [6.279, 1.812, 10.75], [7.853, 4.528, 10.757], [12.553, 7.248, 10.757], [9.418, 1.817, 10.756], [10.988, 4.531, 10.769], [0.0, 0.0, 9.002], [1.57, 2.719, 9.002], [3.139, 5.438, 9.002], [3.139, 0.0, 9.002], [4.709, 2.719, 9.002], [6.279, 5.438, 9.002], [6.279, 0.0, 9.002], [7.849, 2.719, 9.002], [9.418, 5.438, 9.002], [4.709, 6.344, 7.219], [1.57, 0.907, 7.219], [3.14, 3.625, 7.219], [7.849, 6.344, 7.219], [4.709, 0.907, 7.219], [6.279, 3.625, 7.219], [10.988, 6.344, 7.219], [7.849, 0.907, 7.219], [9.419, 3.625, 7.219], [6.278, 7.25, 7.218], [3.139, 1.812, 7.218], [4.708, 4.531, 7.218], [9.418, 7.25, 7.218], [6.278, 1.812, 7.218], [7.848, 4.531, 7.218], [12.557, 7.25, 7.218], [9.418, 1.812, 7.218], [10.987, 4.531, 7.218], [4.709, 8.156, 5.5], [1.57, 2.718, 5.5], [3.139, 5.437, 5.5], [7.849, 8.156, 5.5], [4.709, 2.718, 5.5], [6.279, 5.437, 5.5], [10.988, 8.156, 5.5], [7.849, 2.718, 5.5], [9.418, 5.437, 5.5], [12.663, 5.528, 16.216], [15.694, 7.246, 16.339], [15.724, 10.734, 16.214], [20.381, 8.164, 16.208], [18.858, 10.894, 16.209], [21.982, 10.848, 16.208], [18.704, 5.484, 16.216], [17.687, 12.279, 19.445], [16.281, 5.236, 19.273], [17.149, 8.756, 19.272], [19.764, 6.453, 19.446], [20.408, 9.965, 19.516], [13.666, 7.747, 19.274], [23.772, 11.164, 19.445], [12.336, 6.081, 22.278], [15.699, 7.246, 22.278], [16.372, 10.741, 22.278], [19.063, 8.411, 22.278], [19.736, 11.907, 22.278], [22.426, 9.576, 22.278], [18.39, 4.915, 22.278], [17.717, 12.295, 25.12], [16.372, 5.304, 25.12], [17.045, 8.799, 25.12], [19.736, 6.469, 25.12], [20.408, 9.965, 25.12], [13.681, 7.634, 25.12], [23.772, 11.13, 25.12]]}, "work_of_adhesion_is_capped": "The calculated work to part is larger than the metal's own work of cohesion, so the work of adhesion is the latter. The work to part is the interface's, and a margin of under about 0.1 J/m² doesn't settle which would break first.", "notes_on_the_results": {"warnings": ["The first layer's atoms have moved sideways against one another by 1.0 Å in rms, so that layer has turned or rearranged under the rest of the film, and the results are for that structure. In PET-MAD this placing takes 4.83 J/m² to part, against a median of 4.83 for all 16.", "The ceramic's top, from which the height is taken, is at its highest B, and 0.22 Å above the bare face's. Of the atoms in its outer 1 Å, 14 of 18 B have risen by 0.11 to 0.22 Å and 1 of 18 B has sunk by 0.15 Å. The rest have kept their heights within 0.1 Å."]}, "run_times": ["search of a film's placings with PET-MAD (109 atoms): 51 s on 16 vCPUs (AMD EPYC).", "r²SCAN+rVV10 relaxation of a slab, 5 runs (28 to 109 atoms): 29 to 1,062 s each on 16 vCPUs (AMD EPYC, Intel Xeon)."]}